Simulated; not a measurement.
{"formula": "BaCuZnP2", "space_group": "C2/m", "property": "plasma frequency and Fermi velocity", "method": {"name": "r²SCAN", "program": "The DFT code and BoltzTraP2 26.3.1", "known_error": "In our tests on 28 metals, its plasma frequencies missed the measured ones by 13% in the median and were mostly too high, most of all in the magnets Fe and FeSn, at 1.7 and 2.6 times the measured."}, "notes": ["BoltzTraP2 interpolated the bands from 713 irreducible k-points. The sums over the Fermi surface are at 300 K, without spin–orbit coupling. The plasma frequency is Drude's, unscreened. All electrons are taken to have one mean free path λ, which isn't calculated. Correlations that make electrons heavier are left out."], "values": {"plasma_frequency_eV": 2.56, "rms_fermi_velocity_1e5_m_per_s": 4.27, "resistivity_times_mean_free_path_1e-16_ohm_m2": 34.4, "lowest_plasma_frequency_eV": 0.95, "highest_plasma_frequency_eV": 3.15, "resistivity_times_mean_free_path_along_best_axis_1e-16_ohm_m2": 22.6, "resistivity_times_mean_free_path_along_worst_axis_1e-16_ohm_m2": 205}, "structure": {"cell": {"a": 11.908, "b": 4.012, "c": 9.14, "beta": 94.98}, "sites": [["Ba", "4i", 0.1546, 0, 0.1743], ["Cu", "4i", 0.1785, 0, 0.5642], ["Zn", "4i", 0.439, 0, 0.3083], ["P", "4i", 0.1284, 0, 0.8138], ["P", "4i", 0.3769, 0, 0.5583]], "relaxed_in": "r²SCAN", "starting_structure": "a calculated one from the Alexandria database"}, "ground_state": {"method": "r²SCAN", "program": "dft", "energy_above_hull_meV_per_atom": 94, "magnetic_order": "none"}, "notes_on_the_results": {"notes": ["The plasma frequency is 3.15 eV along b, 2.97 along a and 0.95 normal to the ab plane, with a root mean square of 2.56. On their own k-mesh, these sums have 0.30 states per eV and atom at the Fermi level.", "The resistivity times λ is 22.6 × 10⁻¹⁶ Ω m² along b, 26.3 along a and 205 normal to the ab plane, with a harmonic mean of 34.4."]}, "run_times": {"this_property": ["r²SCAN single point with band energies, 5 runs (10 atoms, 240 k-points): from 16 s (bands at 282 k-points) to 44 s (bands at 713 k-points) on 16 vCPUs (Intel Xeon), summing to 2.3 min.", "BoltzTraP2, band interpolation and Boltzmann transport, 3 runs (10 atoms): from 3 s (4 bands, 111 irreducible k-points) to 6 s (5 bands, 713 irreducible k-points) on 4 vCPUs (AMD EPYC), summing to 12 s.", "Together these used 38 vCPU-minutes."]}}